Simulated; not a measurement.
{"formula": "Ag3TaTe2Se2", "space_group": "Cmm2", "property": "band gap", "method": {"name": "HSE06, without phonons or spin–orbit coupling, but for the values that name the coupling", "program": "dft", "known_error": "In our tests on nine compounds of Cu with an early transition metal, HSE06 was usually too wide, by 0.3 eV on average, and in two such oxides of Ag it was within 0.25."}, "notes": ["HSE06's band edges were sought on its k-mesh, at points where the ground state's bands lie at or near their edges, and where its own levels pointed to a narrower gap. So a place that symmetry doesn't fix is usually taken from those bands, and is only rough.", "The change that spin–orbit coupling makes to the gap is from HSE06 made self-consistent with it.", "Coordinates of k are in the reciprocal axes of the conventional cell."], "structure": {"cell": {"a": 8.58, "b": 9.116, "c": 6.233}, "sites": [["Ag", "2a", 0, 0, 0], ["Ag", "4c", 0.25, 0.25, 0.4907], ["Ta", "2a", 0, 0, 0.4968], ["Te", "4d", 0.26, 0, 0.2484], ["Se", "4e", 0, 0.2191, 0.7258]], "relaxed_in": "r²SCAN+rVV10", "starting_structure": "a calculated one, made by putting other elements into a structure from the Materials Project or the Crystallography Open Database and relaxing it with the learned potential PET-OMat"}, "values": {"band_gap_eV": 1.97, "gap_type": "indirect", "valence_top_at": "zone-boundary point k = (0, 1, 0.5)", "conduction_bottom_at": "zone-boundary point k = (0, 0, 0.5)", "least_direct_gap_eV": 2.49, "least_direct_gap_at": "near k = (0, 1, 0.21)", "band_gap_with_spin_orbit_eV": 1.88, "least_direct_gap_with_spin_orbit_eV": 2.42}, "ground_state": {"method": "r²SCAN+rVV10", "program": "dft", "energy_above_hull_meV_per_atom": 73, "band_gap_eV": 1.46, "band_gap_with_spin_orbit_eV": 1.39, "magnetic_order": "none"}, "run_times": {"this_property": ["HSE06 single point with band energies, 2 runs (8 atoms): 16 s (3×3×3 k-mesh, bands at 3 k-points) and 49 s (105 k-points, bands at 8 k-points) on 16 vCPUs (AMD EPYC).", "HSE06+SOC single point with band energies (8 atoms, 3×3×3 k-mesh, bands at 3 k-points): 3.5 min on 16 vCPUs (AMD EPYC).", "Together these used 73 vCPU-minutes."]}}